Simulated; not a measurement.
{"formula": "Mg6Pd5Sn", "space_group": "Immm", "property": "optical response and colour of a metal", "method": {"name": "r²SCAN", "program": "dft", "known_error": "In our tests on 21 metals, its reflectance near 633 nm missed the measured one by 4 percentage points in the median, but by 19 to 28 in copper, TiN and AuAl₂, and in an earlier test by 38 in VN."}, "notes": ["The spectrum is that of independent particles, without local fields or spin–orbit coupling. The free electrons' damping isn't calculated, but taken as 0.1 eV. The transitions between bands are smeared by 0.1 eV, and their lifetimes, which would smooth peaks and dips, are left out.", "A reflectance is a flat surface's at normal incidence, and the colour is that of its mirror reflection in daylight. They and ε are means over polarisations. The film is free-standing and has that mean ε, and the sunlight is AM1.5G. The sphere is far smaller than the wavelength, and a value for a range is a mean over photon energy.", "The lowest plasmon is taken as the first energy at which ε₁ rises through zero with an ε₂ under 2, or under 5 if that zero is sharp. The strongest peak of energy loss can lie far higher. Over 8 eV ε₁ often grazes zero, so the plasmon can be many eV wide, and another zero could have counted. Its energy hasn't been tested against measurement."], "values": {"unscreened_plasma_energy_of_free_electrons_eV": 6.18, "least_unscreened_plasma_energy_over_polarisations_eV": 5.69, "polarisation_of_plasmon_and_onset": "along b", "lowest_plasmon_eV": 13.87, "interband_onset_eV": null, "reflectance_percent": {"450 nm": 59, "550 nm": 67, "633 nm": 71, "650 nm": 71}, "permittivity_at_633_nm": {"ε1": -12, "ε2": 11}, "interband_ε2": {"0.5 eV": 96, "0.75 eV": 48, "1 eV": 25, "1.25 eV": 17, "1.5 eV": 12, "2 eV": 10, "3 eV": 7.2, "5 eV": 4.1}, "plasmonic_quality_−ε1/ε2_at_633_nm": 1.1, "colour_CIELAB": {"L*": 86, "a*": 0, "b*": 7, "C*": 7}, "sunlight_absorbed_by_an_opaque_piece_percent": 24, "daylight_through_a_10_nm_film_percent": 35, "width_of_hyperbolic_range_eV": 0.0, "absorption_of_a_small_sphere_in_water_um2_per_um3": {"400 to 700 nm": 25, "700 to 1350 nm": 3.2}, "mean_interband_ε2_from_800_to_2500_nm": 33}, "structure": {"cell": {"a": 4.489, "b": 6.624, "c": 13.486}, "sites": [["Mg", "4g", 0, 0.2239, 0], ["Mg", "8l", 0, 0.2638, 0.3256], ["Pd", "2b", 0, 0.5, 0.5], ["Pd", "4i", 0, 0, 0.1686], ["Pd", "4j", 0.5, 0, 0.3412], ["Sn", "2c", 0.5, 0.5, 0]], "relaxed_in": "r²SCAN", "starting_structure": "a calculated one from the Alexandria database"}, "ground_state": {"method": "r²SCAN", "program": "dft", "energy_above_hull_meV_per_atom": 32, "magnetic_order": "none"}, "notes_on_the_results": {"notes": ["The free electrons' plasma energy is 6.18 eV (6.3 along a, 6.5 along b and 5.7 along c). The plasmon is given for light polarised along b, where the crystal conducts best. That polarisation's ε₁ first rises through zero at 8.49 eV, but with an ε₂ of 2.4 that is too damped to count as a plasmon. With such a loss a zero counts only if its width is under a fifth of its energy, and this one's width is more than that energy. The lowest zero that is sharp, or has little loss, is the plasmon at 13.87 eV.", "For light polarised along b, the ε₂ of the transitions between bands is already over 1 at 0.3 eV, the lowest energy that is looked at, so no onset is given. A clear window, in which it stays under 1 just above the plasmon, is looked for only where the plasmon lies under 5 eV.", "At 633 nm, by axis, ε is −7.3 + 11i along a, −15 + 9.6i along b and −15 + 13i along c. Depending on the polarisation, it reflects 61% along a, 77% along b and 75% along c, a contrast of 16 points.", "The absorption of a small sphere of it in water has no strong, clear peak between 0.5 and 5 eV, but rises to 111 μm² per μm³ by 5 eV. The sphere's plasmon needs ε₁ near −3.5 and a small ε₂."]}, "run_times": {"this_property": ["r²SCAN single point with independent-particle optics (12 atoms, 320 k-points, 160-point k-mesh for the optics, 170 bands, k·p interpolation between the k-points): 2.1 min on 4 vCPUs (AMD EPYC)."]}}